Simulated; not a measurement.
{"formula": "BiCu2O4", "space_group": "Fddd", "property": "orbital make-up of the electronic states", "method": {"name": "r²SCAN+U (U = 3 eV on Cu), with Löwdin's projections of the states", "program": "our DFT code", "known_error": "In our tests on eleven compounds of Cr to Ni, VASP's U, which acts on other orbitals than our DFT code's, gave the d states 1 to 9 points more of the valence edge, in one made the lowest empty state another band's, and moved the d states' centre up by up to 0.4 eV and the anion's p down by up to 0.6 in the five where those were compared, while another choice of orbitals often changes a share by 10 to 60% of itself."}, "notes": ["Our DFT code projects the states on free atoms' orbitals, made orthogonal by Löwdin's method, and our own script averages over energy, so counts and shares are approximate.", "A shell's centre is the mean energy of the middle 80% of its filled states, over all its element's atoms, and its marks are the means around their 10% and 90% points. Its count includes its share of the bonds, so a formally empty shell has one too.", "What a shell has below the lowest energy that is counted, as in the 2s bands of N, O and F, is left out, so its count can be short.", "Energies are from the Fermi level, and states are counted down to −12 eV, or −17 for Bi 6s. A shell may have gaps between its marks, so its centre is a mean and needn't be a level. Weight in a distant band can pull a mark far out, and the centre too.", "The U lowers the filled states of the shell that it acts on and raises the empty ones, so these figures depend on its size.", "Densities of states are of both spins, and are converged to about 5%, except beside narrow peaks and in dips. Those at the Fermi level are averaged over about 0.1 eV, so beside a steep edge they take in its tail.", "The rest of the states lies in shells that aren't named, such as most elements' outer s, or in no orbital, as between the atoms. Most metals' empty p shells aren't projected on, so their neighbours' counts and shares take in part of that weight.", "These states are calculated without spin–orbit coupling, which would split Bi 6p.", "The remaining notes are on the crystal's structure and ground state.", "r²SCAN+U can choose the wrong magnetic order, or give one to a crystal that really has none."], "caution": "The crystal's structure or ground state is in some doubt; see the notes after the results.", "values": {"filled_shells": {"Bi 6s": {"electrons_per_atom": 1.6, "centre_eV": -9.0, "lower_mark_eV": -10.6, "upper_mark_eV": -1.5}, "Bi 6p": {"electrons_per_atom": 1.2, "centre_eV": -4.78, "lower_mark_eV": -6.6, "upper_mark_eV": -2.0}, "Cu 3d": {"electrons_per_atom": 9.2, "centre_eV": -3.93, "lower_mark_eV": -6.0, "upper_mark_eV": -1.9}, "O 2p": {"electrons_per_atom": 5.0, "centre_eV": -3.44, "lower_mark_eV": -6.3, "upper_mark_eV": -1.1}}, "states_at_the_fermi_level_per_eV_per_atom": 0.27, "mean_states_per_eV_per_atom_in_ranges_from_the_fermi_level": {"−1.5 to 0 eV": 0.45, "−0.3 to 0 eV": 0.25, "0 to 0.3 eV": 0.24, "0 to 1.5 eV": 0.12}, "shares_at_the_fermi_level_percent": {"O 2p": 69, "Bi 6s": 15, "Cu 3d": 12, "Bi 6p": 1, "the rest": 3}, "states_at_the_fermi_level_per_eV_per_atom_of_its_element": {"Bi 6s": 0.28, "Bi 6p": 0.015, "Cu 3d": 0.12, "O 2p": 0.33}}, "structure": {"origin_choice": 2, "cell": {"a": 6.754, "b": 9.121, "c": 10.845}, "sites": [["Bi", "8a", 0.125, 0.125, 0.125], ["Cu", "16d", 0.5, 0.5, 0.5], ["O", "32h", 0.0342, 0.29, 0.9846]], "relaxed_in": "r²SCAN+U (U = 3 eV on Cu)", "starting_structure": "a calculated one from the Alexandria database"}, "ground_state": {"method": "r²SCAN+U", "program": "our DFT code", "energy_above_hull_meV_per_atom": 113, "magnetic_order": "antiferromagnetic"}, "notes_on_the_results": {"notes": ["Within 1.5 eV of the Fermi level the density of states, per eV and atom and averaged over about 0.1 eV, is highest (0.80) at the lower end of that range. Unaveraged, it is under 0.002, as in a gap or a very light band, from about +0.53 to +1.23 eV.", "The remaining notes are on the crystal's structure and ground state.", "Another structure of this formula, one from our own calculations in space group I4_1/a, lies 93 meV per atom below the crystal.", "The electrons with a U may settle in several states, and this is the lowest that a search found in this cell.", "The crystal comes out as a metal with its U, which suits insulators: a U favours moments, and an order of charges or orbitals that would open a gap can be missed."]}, "run_times": {"this_property": ["Our DFT code, r²SCAN+U single point with density of states (28 atoms, 144 k-points, 1,152-point k-mesh for the density of states, spin-polarised): 5.8 min on 16 vCPUs (AMD EPYC)."]}}